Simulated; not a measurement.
{"formula": "Pb3Sb2Te2S4", "space_group": "R-3m", "property": "relaxed structure and formation energy", "method": {"name": "r²SCAN+rVV10", "program": "dft", "known_error": "On layered crystals in our tests, it missed measured formation enthalpies by 0.08 eV per atom and volumes by 1.9% on average. Its competing phases and elements may have used any of our builds. Put on one zero, their energies agreed within 0.13 meV per atom in nine of ten, but about one magnetic run in fifty ended in another state."}, "notes": ["A learned potential took the relaxation's first steps, and DFT finished it. No distortion of lower symmetry was looked for, except any that an order of spins or orbitals brings, so the crystal may be unstable against one.", "The values with spin–orbit coupling rest on a further run, with no atom moved. All the others leave it out. In our tests on four compounds of Pb, formation energies lay 0.12 eV per atom below measured enthalpies on average without the coupling, and 0.03 below with it.", "The hull is built from a list of measured and predicted phases of these elements, in the same method. Most of those were relaxed by a learned potential and then loosely by DFT, which in a few left the potential's cell as it was.", "Without spin–orbit coupling, which lowers free atoms of Tl, Pb, Bi and Po, the cohesive energy is too high.", "A label such as Pb1 counts that element's sites, in the structure's order.", "The formation energy is relative to fcc Pb, rhombohedral Sb, trigonal Te and orthorhombic S₈.", "Our list of phases has no other structure of this formula, so none was compared.", "Its two gaps alone don't show whether spin–orbit coupling has inverted the bands.", "Without spin–orbit coupling, the gap in r²SCAN+rVV10 of a compound of Pb, Bi or Po can be far wider than the real one, as it is in PbTe and Bi₂Te₃.", "With spin–orbit coupling a gap in r²SCAN+rVV10 is usually too narrow, unless the bands are inverted, so it needn't be nearer the real one than the gap without."], "caution": "Some of these results are doubtful; see the notes after them.", "values": {"formation_energy_eV_per_atom": -0.449, "energy_above_hull_meV_per_atom": 9, "cohesive_energy_eV_per_atom": 3.38, "band_gap_eV": 0.41, "gap_is_direct": true, "least_direct_gap_eV": 0.41, "density_g_per_cm3": 6.75, "volume_Å3_per_atom": 27.92, "magnetic_order": "none", "formation_energy_with_spin_orbit_eV_per_atom": -0.38, "band_gap_with_spin_orbit_eV": 0.07, "least_direct_gap_with_spin_orbit_eV": 0.07, "dimensions_of_bonding": 2, "is_polar": false, "nearest_neighbours_Å": {"Sb–S": 2.94, "Pb–S": 2.96, "Sb–Te": 2.97}, "neighbours": {"Pb1": "6 S at 2.97 Å [PbS₆ octahedron]", "Pb2": "6 S (3 at 2.96 and 3 at 2.97 Å) [PbS₆ octahedron]", "Sb": "3 S at 2.94 Å and 3 Te at 2.97 Å", "Te": "3 Sb at 2.97 Å", "S1": "3 Sb at 2.94 Å and 3 Pb at 2.96 Å", "S2": "6 Pb at 2.97 Å"}, "lowest_mixture_of_other_formulas": [{"formula": "Pb5Sb4S11", "space_group": "P2_1/c", "share_of_atoms": 0.661, "formation_energy_eV_per_atom": -0.51, "structure_is_from": "the Materials Project"}, {"formula": "PbTe", "space_group": "Fm-3m", "share_of_atoms": 0.198, "formation_energy_eV_per_atom": -0.489, "structure_is_from": "the Materials Project"}, {"formula": "PbSb6Te10", "space_group": "R-3m", "share_of_atoms": 0.141, "formation_energy_eV_per_atom": -0.171, "structure_is_by_analogy": true}], "energy_above_that_mixture_meV_per_atom": 9}, "structure": {"cell": {"a": 4.18, "c": 60.897}, "sites": [["Pb", "3a", 0, 0, 0], ["Pb", "6c", 0, 0, 0.2766], ["Sb", "6c", 0, 0, 0.4456], ["Te", "6c", 0, 0, 0.1927], ["S", "6c", 0, 0, 0.0848], ["S", "6c", 0, 0, 0.3617]], "relaxed_in": "r²SCAN+rVV10", "before_relaxation": {"source": "a calculated one, made by putting other elements into a structure from the Materials Project or the Crystallography Open Database and relaxing it with the learned potential PET-OMat", "space_group": "R-3m", "cell": {"a": 4.233, "c": 62.643}, "sites": [["Pb", "3a", 0, 0, 0], ["Pb", "6c", 0, 0, 0.2779], ["Sb", "6c", 0, 0, 0.4428], ["Te", "6c", 0, 0, 0.1965], ["S", "6c", 0, 0, 0.0829], ["S", "6c", 0, 0, 0.361]]}}, "notes_on_the_results": {"notes": ["With a gap as narrow as this crystal's, r²SCAN+rVV10 can put the wrong valley lowest, as it does in Ge.", "Through its 6 S, Pb1 shares edges with 12 Pb, and corners with 6 Pb (Pb–S–Pb 180°). Through its 6 S, Pb2 shares edges with 9 Pb and 3 Sb, and corners with 3 Pb (Pb–S–Pb 180°) and 3 Sb. Through its 3 Te and 3 S, Sb shares edges with 3 Pb and 6 Sb, and corners with 3 Pb.", "The strongest bonds, judged by their lengths, form layers, and the shortest contact between those is Te–Te at 3.99 Å.", "No moments survive from a start with parallel spins.", "The band gap is direct, at the zone-boundary point k = (0, 0, 1.5). Here k is in the reciprocal axes of the conventional cell."]}, "run_times": {"relaxation_and_ground_state": ["r²SCAN+rVV10 single point, 2 runs (11 atoms): 6 s (25 k-points) and 10 s (49 k-points, spin-polarised) on 4 vCPUs (Intel Xeon 6975P-C).", "r²SCAN+rVV10 relaxation, 2 runs (11 atoms): 57 s (49 k-points, 7 steps) and 73 s (169 k-points, 5 steps) on 4 vCPUs (AMD EPYC 7R43).", "r²SCAN+rVV10 single point with band energies, 2 runs (11 atoms, 49 k-points): 6 s (bands at 3 k-points) and 17 s (bands at 29 k-points) on 4 vCPUs (Intel Xeon).", "r²SCAN+rVV10+SOC single point with band energies (11 atoms, 25 k-points, bands at 7 k-points): 35 s on 4 vCPUs (AMD EPYC 7R43).", "r²SCAN+rVV10+SOC single point with band energies (11 atoms, 25 k-points, with a search for the band edges over many further k-points): 13 s on 16 vCPUs (Intel Xeon).", "Together these used 17 vCPU-minutes."]}}